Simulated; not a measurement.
{"material": "amorphous Sb₂₃Ge₂₁Te₅₆", "nominal_atomic_percent": {"Ge": 21.0, "Sb": 23.0, "Te": 56.0}, "how_its_cells_were_made": "A learned potential (a NEP) cooled 6 melts of about 100 atoms (starting temperature 1200 K) at 0.7 to 6.3 K/ps, under 0.3 GPa, and another, PET-MAD, annealed them. VASP, in r²SCAN+rVV10 without spin, then relaxed each glass's atoms and volume at 0 K. The melts were cooled under a load, which was chosen to bring six trial glasses near their measured densities. So fast a quench leaves more disorder than a real glass has, and the composition may really crystallise or unmix.", "cell": "Number 1 of 6. One cell's values scatter about the glass's.", "atoms_in_the_cell": {"Ge": 20, "Sb": 22, "Te": 54}, "structure": {"method": "A learned potential's quench, last relaxed in r²SCAN+rVV10 by our DFT code.", "cubic_cell_side_angstrom": 14.664, "positions_angstrom": {"Ge": [[3.4, 8.11, 2.43], [5.84, 0.21, 13.46], [4.81, 11.08, 0.33], [0.62, 5.97, 4.9], [12.51, 5.04, 7.83], [3.92, 13.17, 6.37], [4.16, 8.68, 12.26], [5.24, 3.66, 9.04], [13.36, 7.56, 10.77], [7.07, 10.95, 5.73], [8.54, 0.92, 13.79], [2.76, 14.09, 9.93], [7.53, 0.53, 6.46], [10.98, 2.36, 6.56], [13.82, 1.12, 10.8], [12.09, 0.52, 12.7], [8.9, 4.64, 9.89], [2.02, 6.37, 9.19], [7.36, 6.65, 4.1], [4.03, 2.13, 7.38]], "Sb": [[10.74, 12.8, 5.51], [5.79, 2.95, 14.01], [0.29, 10.52, 3.26], [10.42, 12.08, 14.29], [4.27, 7.23, 6.25], [6.77, 11.97, 11.66], [10.18, 8.85, 4.33], [1.88, 1.12, 13.94], [10.3, 1.0, 8.8], [14.07, 8.52, 14.32], [9.47, 8.38, 11.81], [5.72, 7.36, 10.32], [8.72, 4.11, 4.09], [10.53, 7.03, 0.89], [5.35, 1.44, 3.24], [13.36, 4.15, 0.41], [12.02, 0.52, 1.97], [2.53, 5.57, 14.01], [0.3, 0.26, 6.86], [11.75, 10.39, 9.04], [1.62, 14.15, 2.74], [0.66, 10.7, 10.99]], "Te": [[7.43, 10.67, 14.05], [6.47, 5.67, 7.85], [1.31, 10.48, 0.64], [11.5, 5.16, 2.71], [12.67, 14.03, 8.81], [3.77, 5.04, 10.84], [14.35, 9.26, 8.67], [7.85, 6.08, 12.13], [9.87, 1.29, 4.46], [3.36, 8.81, 8.68], [12.11, 9.33, 1.65], [9.93, 13.68, 11.96], [8.92, 13.94, 1.18], [7.58, 2.55, 1.52], [7.64, 9.75, 9.94], [13.07, 13.42, 14.59], [1.59, 12.51, 7.78], [10.85, 7.62, 9.37], [4.01, 11.4, 12.02], [11.03, 2.3, 14.44], [0.71, 13.81, 11.85], [5.14, 11.01, 7.73], [8.7, 12.52, 7.45], [2.59, 1.11, 4.88], [14.39, 5.17, 9.85], [13.83, 13.32, 3.95], [13.46, 3.04, 6.2], [5.35, 10.02, 3.02], [2.48, 5.06, 6.87], [6.24, 3.07, 5.44], [5.35, 14.64, 8.33], [4.81, 5.96, 3.55], [6.48, 13.8, 4.38], [11.1, 3.01, 10.64], [2.81, 11.74, 3.93], [13.22, 7.04, 6.22], [4.76, 7.4, 14.55], [7.73, 8.39, 2.16], [1.79, 8.43, 4.95], [7.28, 2.54, 10.31], [7.98, 8.36, 6.26], [9.32, 11.38, 3.47], [11.83, 6.25, 13.14], [1.67, 1.81, 8.9], [3.44, 3.26, 0.93], [0.38, 3.22, 12.76], [4.6, 13.8, 0.89], [1.54, 8.04, 12.09], [12.11, 10.35, 6.02], [9.75, 4.68, 6.73], [3.89, 1.33, 11.93], [0.65, 6.39, 1.34], [12.7, 10.51, 12.05], [14.37, 2.19, 2.28]]}}, "density": {"method": "The volume that VASP's r²SCAN+rVV10 gave after the learned potential's quench.", "known_error": "It was about 4% under the measured density in 32 chalcogenide glasses and films.", "g_per_cm3": 5.8}, "thermal_conductivity": {"method": "Calculated by the harmonic theory of Allen and Feldman, in r²SCAN+rVV10 without spin, by our plane-wave PAW DFT code. That relaxed the cell's atoms again at its volume, to 0.003 eV/Å, and found its force constants by perturbation theory, at 300 eV and Γ. They were interpolated to 4×4×4 wavevectors, with the long-ranged forces of the Born charges. A mode's diffusivity sums its couplings to the others by the heat flux, and we gave that sum's delta function a Gaussian's standard deviation of 0.3 meV, which is four spacings of the lower half of the modes. The modes have Bose–Einstein statistics, and the structure is frozen at every temperature. Anharmonicity, the long free paths of sound waves, any electrons' heat and a film's interfaces are left out.", "known_error": "It usually reads low, and it failed its check on changes. For about 35 chalcogenide glasses and films at room temperature, it gave a median of about 0.75 of the measured value, and 0.6 to 1.15 for eight in ten. Most bulk selenides read about 0.7, as did Ge₂Sb₂Te₅, the best-measured film, while one laboratory's films and two Te-rich glasses mostly read high. It followed the changes among bulk Ge–Ga–Se glasses, but among like tellurides it did worse than assuming none. Other temperatures are unchecked, and many such glasses soften or crystallise below 600 K.", "at_300_k_w_per_m_k": 0.193, "along_x_y_and_z_at_300_k_w_per_m_k": [0.211, 0.181, 0.186], "by_temperature_w_per_m_k": {"100 K": 0.178, "150 K": 0.187, "200 K": 0.19, "250 K": 0.192, "300 K": 0.193, "400 K": 0.194, "500 K": 0.194, "600 K": 0.194}}, "dielectric_response": {"method": "Perturbation theory in r²SCAN+rVV10 by our DFT code, on one shifted k-point, with the ions' part from the harmonic modes at Γ. One soft mode can dominate that part in a cell.", "known_error": "These weren't checked against measurements, and defect levels in a quenched cell's gap can inflate them. In 99 chalcogenide cells the electronic constant was a median 6% above that of a method in VASP, and the static one 9%. In this cell, the program warned that the k-points may be too few for this response.", "electronic_dielectric_constant": 25.0, "static_dielectric_constant": 81.9, "mean_born_charges_e": {"Ge": 2.54, "Sb": 3.97, "Te": -2.56}}, "notes_on_the_results": {"remarks": ["5 of the 6 melts showed Bragg peaks at first, and ended amorphous only when cooled again, faster."]}, "run_times": ["r²SCAN+rVV10 relaxation, perturbation theory with a field and Allen–Feldman sums in our DFT code (96 atoms): 1,044 s on 16 vCPUs (AMD EPYC)."]}